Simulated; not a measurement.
{"formula": "NiFe2O4", "space_group": "Imma", "property": "relaxed structure and ground state", "method": {"name": "PBE", "program": "VASP 6.6.1", "in_general": "The crystal is relaxed with density functional theory in VASP, a plane-wave PAW code, using PBE, a GGA functional, with spin. DFT starts from a learned potential's guess (PET-MAD or PET-OMat) where that lies near the starting structure, and from the starting structure too where the guess goes far. A few collinear magnetic orders are tried wherever a moment survives, and the relaxation keeps the starting symmetry unless such an order lowers it. All this is at 0 K, for perfectly ordered crystals, without zero-point energy, spin–orbit coupling, a Hubbard U or long-range dispersion forces. VASP gives the energies, forces and stresses, and our own optimiser moves the atoms and the cell, with the stress corrected for the finite cutoff.", "caveats": ["The ground state's runs didn't search the filling of the open d or f shell, so a state of lower energy, perhaps with a gap, may have been missed.", "The real crystal is a cubic inverse spinel, with Ni and Fe mixed on the octahedral sites. This is an ordered model of it, in Imma, whose a and b axes lie at 45° to the cube's."]}, "values": {"volume_Å3_per_atom": 10.35, "density_g_per_cm3": 5.37, "formation_energy_eV_per_atom": -1.149, "band_gap_eV": 0.0, "magnetic_order": "ferrimagnetic", "net_spin_moment_μB_per_formula_unit": 1.97, "largest_atomic_spin_moment_μB": 3.53}, "structure": {"cell": {"a": 5.894, "b": 5.929, "c": 8.292}, "sites": [["Ni", "4a", 0, 0, 0], ["Fe", "4c", 0.25, 0.25, 0.25], ["Fe", "4e", 0, 0.25, 0.6235], ["O", "8h", 0, 0.0111, 0.2483], ["O", "8i", 0.2402, 0.25, 0.0075]], "relaxed_in": "PBE", "starting_structure": "a calculated one from the Materials Project", "before_relaxation": {"space_group": "Imma", "cell": {"a": 5.878, "b": 5.881, "c": 8.26}, "sites": [["Ni", "4a", 0, 0, 0], ["Fe", "4c", 0.25, 0.25, 0.25], ["Fe", "4e", 0, 0.25, 0.6225], ["O", "8h", 0, 0.0135, 0.2477], ["O", "8i", 0.2404, 0.25, 0.0084]]}}, "notes_on_the_results": {"notes": ["Relaxed NiFe₂O₄: space group Imma, 14 atoms in the primitive cell, 10.35 Å³ per atom, 5.37 g/cm³", "Neighbours: Ni has 6 O (4 at 2.05 and 2 at 2.06 Å) [NiO₆ octahedron, angles 87 to 93°]. Fe1 has 6 O (2 at 2.01 and 4 at 2.04 Å) [FeO₆ octahedron]. Fe2 has 4 O at 1.88 Å [FeO₄ tetrahedron]. O1 has 3 Fe (1 at 1.88 and 2 at 2.04 Å) and 1 Ni at 2.06 Å. O2 has 2 Fe at 1.88 and 2.01 Å and 2 Ni at 2.05 Å. The shortest Ni–Fe distance is 2.94 Å, Fe–Fe 2.95 Å and Ni–Ni 2.96 Å.", "Formation energy: −1.149 eV per atom, from ferromagnetic fcc Ni (space group Fm-3m), ferromagnetic bcc Fe (space group Im-3m) and O₂ molecules.", "Magnetism: ferrimagnetic, with a net moment of 1.97 μB per formula unit (μ₀M = 0.318 T). Spins are parallel out to 2.96 Å, and opposed in all of the Fe1–Fe2 pairs at 3.43 Å and in all of the Fe2–Ni pairs at 3.45 Å. The moments within atomic spheres, whose radii are about 0.4 of each atom's shortest bond and so grow with it, are Ni 1.39, Fe1 3.53, Fe2 −3.18, O1 0.10, O2 0.07 μB.", "This is the lowest state found from 31 collinear starts. On one structure close to the final one, rougher runs with fewer k-points give the states these energies in meV per Ni or Fe atom, by the share of pairs that are opposed: this order (none of Fe1–Ni at 2.94 Å and all of Fe1–Fe2 at 3.43 Å), −440; all of Fe1–Ni at 2.94 Å and all of Fe1–Fe2 at 3.43 Å, −299; half of Fe1–Ni at 2.94 Å and none of Fe1–Fe2 at 3.43 Å, −287; Fe opposed to Ni (all of Fe1–Ni at 2.94 Å and none of Fe1–Fe2 at 3.43 Å), −170; parallel, 0. With each relaxed and with the full k-points, this state lies 116 meV per Ni or Fe atom below the state that parallel spins led to. Some spins of a parallel start turned over by themselves, so there is no relaxed parallel state to compare with. The list leaves out further states, from −253 up.", "Band gap (PBE): none, as the valence and conduction bands overlap, by at least 0.18 eV. The density of states at the Fermi level, averaged over about 0.1 eV, is 0.08 per eV per atom. Its spin polarisation is 0%. It isn't a half-metal: the minority spin has a gap of 0.12 eV, but the Fermi level lies 0.08 eV above it."]}, "run_times": {"this_calculation": ["VASP, PBE single point, 30 runs (14 atoms): from 60 s (5×5×5 k-mesh, light settings) to 32 min (5×5×5 k-mesh, spin-polarised, light settings) on 16 vCPUs, summing to 3.0 h.", "VASP, PBE single point, 6 runs (28 atoms, 64 k-points, spin-polarised, light settings): 4.1 to 25 min each on 32 vCPUs, summing to 60 min.", "The learned potential PET-OMat, finite-difference Hessian to precondition DFT's relaxation, 7 runs: from 10 s to 12 s (both of those: 14 atoms) on 4 vCPUs, summing to 75 s.", "VASP, PBE relaxation, 6 runs (14 atoms, spin-polarised): from 3.8 min (5×5×5 k-mesh, 2 steps) to 20 min (5×5×5 k-mesh, 5 steps) on 16 vCPUs, summing to 82 min.", "VASP, PBE relaxation (28 atoms, 72 k-points, spin-polarised, 8 steps): 57 min on 32 vCPUs (AMD EPYC).", "VASP, PBE single point with band energies (14 atoms, 300 k-points, bands at 588 k-points, spin-polarised): 39 min on 16 vCPUs (Intel Xeon).", "Together these used 143 vCPU-hours."]}}